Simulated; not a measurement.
{"fragment": "Al(CH3)Cp", "formula": "AlC6H8", "abbreviations": {"Cp": "cyclopentadienyl, C5H5"}, "face": "RhAl(110)", "about": "Part of a network of reactions for the thermal atomic layer deposition of RhAl on itself. The slab was cut from the crystal at rev-vdW-DF2's lattice (a = 2.990 Å), and is 6.4 Å thick, with its lowest 50% of atoms held and Al and Rh outermost. In rev-vdW-DF2 it had the lowest surface energy of 8 endings of 5 low-index faces that aren't polar, each in its smallest cell, at chemical potentials midway between those of the film's equilibria with its two neighbouring solids. In rev-vdW-DF2's tests of this slab with Cl, CO and an adatom, a finer k-mesh than the energies' moved an energy of adsorption by up to 0.04 eV (2.3%), a wider cell (where the site was the same) by 0.009 eV (0.5%), and more held layers by 0.06 eV (3.7%), where the percentages are of those energies' mean size.", "method": "Plane-wave PAW DFT. rev-vdW-DF2 made the structures and vibrations, from starts that learned potentials proposed, and r²SCAN+rVV10, optB88-vdW and RPBE are single points on those structures. optB88-vdW is close kin to rev-vdW-DF2, so their agreement shows little, and RPBE has no dispersion, so it binds large fragments too weakly. A star marks what is adsorbed. Each fragment is alone in its cell on a clean face, where a film that grows is crowded and rough. Energies are electronic, with no zero-point energy unless they say so. The slab is Al32Rh32, with its lowest 32 atoms held, in a cell of 1.01 nm² by 25 Å, with a dipole correction. Its k-mesh is 2×2 shifted for structures and 3×3 for energies, which are extrapolated from a Gaussian smearing of 0.2 eV. Each energy had a search for lower electronic states. rev-vdW-DF2's also tested for a magnet, and the other methods have spin only where it found one. Free molecules and solids were relaxed in rev-vdW-DF2 too, in cells and meshes of their own, and each method has one cutoff for them and the slab. Atoms count as bonded within 1.22 times the sum of their covalent radii plus 0.1 Å, and hollows of different stacking aren't told apart. Wavenumbers are with the slab held still, so by the reduced mass the stretch of a bond to one of its atoms is too low, by up to about half where that atom is much the lighter.", "search": "The learned potential PET-MAD relaxed 112 starts, which were made by docking it at random sites. It then tried 96 changes to the lowest. Another learned potential relaxed 144 more starts. DFT relaxed 4 of the proposed structures.", "known_errors": ["Against 9 binding energies of H, O and small molecules on Ru, Rh and Ir, derived from measurements, the mean absolute error was 0.33 eV (29% of the mean size) in rev-vdW-DF2, 0.49 (43%) in r²SCAN+rVV10, 0.33 (29%) in optB88-vdW and 0.29 (25%) in RPBE. In rev-vdW-DF2, all of them were too strong. RPBE's error is mostly that of NH₃ and two alkanes, which it binds too weakly or not at all. In rev-vdW-DF2, 7 differences between them of over 0.2 eV (0.61 on average) were 25% off, and 100% had the right sign. So rev-vdW-DF2 missed our pass mark (0.2 eV and 25%, with differences under 50% off and 85% right in sign). Trends between faces are barely tested. No measured case had a halogen, a precursor or a large ligand, or was on Mo or a compound.", "In all 26 whole reactions that were checked against tabulated enthalpies (of metal halides, carbonyls and RuO₄), all four methods put the way from the gaseous precursor to the film too far uphill, by a mean 1.6 to 1.9 eV a molecule (47% to 57% of the mean size). Their spread doesn't show this error, and how it's shared among the steps is unknown.", "A random 75 early fragments were searched again, about three times as hard and from another seed. In rev-vdW-DF2 that found a state over 0.1 eV lower (3% of a mean formation energy) in 6 of them, by at most 0.8 eV. The larger ones among them had had about 50 to 65 starts on PET-MAD, where later ones have 112."], "first_starts_that_became_something_else_on_PET-MAD": {"Al(Cp)* + CH3*": 6}, "formation_energy_eV": {"reaction": "Al(solid) + 6 CH4(g) → Al(CH3)(Cp)* + 8 H2(g)", "rev-vdW-DF2": 3.91, "r²SCAN+rVV10": 4.37, "optB88-vdW": 3.96, "RPBE": 6.05, "range": "2.14 eV, 47% of their mean size (0.46 eV without RPBE)", "signs": "agree"}, "in_rev-vdW-DF2": {"bonded": "Al to 2 Al and 2 Rh; C to 1 Rh (×4); C to 1 Al", "bonds_to_the_slab_Å": {"Al1–Rh(s)": [2.52, 2.52], "Al1–Al(s)": [2.59, 3.08], "C6–Rh(s)": [2.26], "C8–Rh(s)": [2.27], "C10–Rh(s)": [2.26], "C12–Al(s)": [2.26], "C14–Rh(s)": [2.26]}, "own_bonds_Å": {"Al1–C2": 1.97, "C6–C8": 1.48, "C8–C10": 1.43, "Al1–C12": 2.29, "C10–C12": 1.51, "C6–C14": 1.43, "C12–C14": 1.51}, "bader_charge_e": 0.23, "bader_charges_e": {"Al1": 1.94, "C2": -0.71, "C6": -0.14, "C8": -0.14, "C10": -0.12, "C12": -0.67, "C14": -0.12}, "work_function_eV": {"clean": 5.05, "with_it": 4.25}, "d_band_centre_of_the_bonded_atoms_when_clean_eV": -1.61, "largest_move_of_a_slab_atom_Å": 0.15, "wavenumbers_cm-1": "63 104 126 131 142 153 201 210 233 261 324 341 526 565 615 633 660 750 751 798 799 852 903 908 945 951 975 1031 1038 1154 1171 1221 1290 1320 1358 1394 1403 2885 2920 2993 3003 3072 3076 3084 3092", "poses_and_their_eV_above_it_on_the_structures_mesh": [["Al to 2 Al and 2 Rh; C to 1 Rh (×4); C to 1 Al", 0.0], ["Al to 2 Al and 2 Rh; C to 1 Rh", 0.38]], "structure_Å": "Al1 0.00 0.00 1.84; C2 -0.60 0.43 3.67; H3 -1.50 1.06 3.63; H4 0.17 0.98 4.23; H5 -0.85 -0.48 4.24; C6 4.13 -2.01 2.02; H7 5.14 -2.03 2.43; C8 3.28 -3.22 2.02; H9 3.63 -4.17 2.43; C10 1.91 -2.80 2.06; H11 1.13 -3.43 2.49; C12 1.84 -1.30 2.21; H13 1.48 -1.05 3.22; C14 3.28 -0.87 2.06; H15 3.61 0.08 2.49; Al(s) -2.00 1.41 -0.03; Al(s) 1.48 -1.05 -0.01; Rh(s) -1.12 -1.03 -0.16; Rh(s) 0.60 1.39 -0.17; Rh(s) 4.08 -1.09 -0.04; Rh(s) 2.39 -3.48 -0.04"}, "notes_on_the_results": {"doubts": ["It has a ring that lies on the slab, and holds its Al by only one carbon, so it's well on the way to splitting."]}, "run_times": ["a search for a fragment's poses with the learned potential PET-MAD (79 atoms): 537 s on 16 vCPUs (AMD EPYC).", "relaxations with a learned potential, and not DFT (79 atoms): 29 s on one shared H100.", "rev-vdW-DF2 relaxation of a slab, 5 runs (64 to 79 atoms): 21 to 721 s each on 16 vCPUs (AMD EPYC, Intel Xeon).", "rev-vdW-DF2 single point on a slab, with a search for lower electronic states, 3 runs (64 to 79 atoms): 12 to 250 s each on 16 vCPUs (AMD EPYC, Intel Xeon).", "r²SCAN+rVV10 single point on a slab, with a search for lower electronic states, 2 runs (64 to 79 atoms): 72 to 85 s each on 16 vCPUs (AMD EPYC).", "optB88-vdW single point on a slab, with a search for lower electronic states, 2 runs (64 to 79 atoms): 21 to 176 s each on 16 vCPUs (AMD EPYC, Intel Xeon).", "RPBE single point on a slab, with a search for lower electronic states, 2 runs (64 to 79 atoms): 18 to 58 s each on 16 vCPUs (AMD EPYC, Intel Xeon).", "rev-vdW-DF2 force constants of an adsorbate by finite differences in the DFT code, 3 runs (79 atoms): 434 to 630 s each on 16 vCPUs (AMD EPYC, Intel Xeon)."]}